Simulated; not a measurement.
{"formula": "NaSrP3O9", "space_group": "P-1", "property": "orbital make-up of the electronic states", "method": {"name": "r²SCAN, with Löwdin's projections of the states", "program": "our DFT code", "known_error": "In our tests on 61 crystals, our DFT code and VASP agreed within 0.05 eV on a centre and 1 point on a share nine times in ten, but another choice of orbitals often changes a share by 10 to 60% of itself, and typically moves a centre by 0.1 eV, or by 0.3 for an early metal's d and 0.7 for a metal's p."}, "notes": ["Our DFT code projects the states on free atoms' orbitals, made orthogonal by Löwdin's method, and our own script averages over energy, so counts and shares are approximate.", "A shell's centre is the mean energy of the middle 80% of its filled states, over all its element's atoms, and its marks are the means around their 10% and 90% points. Its count includes its share of the bonds, so a formally empty shell has one too.", "What a shell has below the lowest energy that is counted, as in the 2s bands of N, O and F, is left out, so its count can be short.", "Energies are from the valence-band top, and states are counted down to −12 eV. A shell may have gaps between its marks, so its centre is a mean and needn't be a level. Weight in a distant band can pull a mark far out, and the centre too.", "The shares of the highest filled and the lowest empty state are means over any states that are degenerate with them. Those within 0.3 eV can differ, since a flatter band nearby can outweigh that state.", "The empty d shell of Sr is projected on for the shares, and not for the counts.", "The d shell of Sr is wide enough to take in part of the neighbours' states, so its weight in the filled states can be too high.", "The remaining notes are on the crystal's structure and ground state.", "The gap in r²SCAN is typically 20 to 30% too narrow, by our tests."], "caution": "Some of these results are doubtful; see the notes after them.", "structure": {"cell": {"a": 6.826, "b": 7.158, "c": 7.733, "alpha": 83.95, "beta": 80.48, "gamma": 82.96}, "sites": [["Na", "2i", 0.0354, 0.1299, 0.1555], ["Sr", "2i", 0.4888, 0.769, 0.857], ["P", "2i", 0.1032, 0.6186, 0.2232], ["P", "2i", 0.2975, 0.8356, 0.4442], ["P", "2i", 0.3342, 0.2886, 0.7715], ["O", "2i", 0.1315, 0.3539, 0.6992], ["O", "2i", 0.147, 0.7642, 0.0726], ["O", "2i", 0.1615, 0.4152, 0.2], ["O", "2i", 0.1894, 0.6683, 0.3918], ["O", "2i", 0.2462, 0.8437, 0.6377], ["O", "2i", 0.2699, 0.0087, 0.3228], ["O", "2i", 0.3196, 0.1148, 0.8983], ["O", "2i", 0.416, 0.4436, 0.8423], ["O", "2i", 0.4683, 0.2444, 0.5868]], "relaxed_in": "r²SCAN", "starting_structure": "a calculated one from the Materials Project"}, "values": {"filled_shells": {"P 3p": {"electrons_per_atom": 1.1, "centre_eV": -5.35, "lower_mark_eV": -9.9, "upper_mark_eV": -1.8}, "O 2p": {"electrons_per_atom": 5.0, "centre_eV": -2.54, "lower_mark_eV": -6.6, "upper_mark_eV": -0.4}}, "shares_within_0.3_eV_of_the_valence_band_top_percent": {"O 2p": 96, "P 3p": 1, "Sr 4d": 1, "the rest": 2}, "shares_within_0.3_eV_of_the_conduction_band_bottom_percent": {"O 2p": 4, "Sr 4d": 2, "P 3p": 1, "the rest": 93}, "shares_of_the_highest_filled_state_percent": {"O 2p": 97, "P 3p": 1, "Sr 4d": 1, "the rest": 2}, "shares_of_the_lowest_empty_state_percent": {"O 2p": 3, "Sr 4d": 2, "P 3p": 1, "the rest": 95}}, "ground_state": {"method": "r²SCAN", "program": "our DFT code", "energy_above_hull_meV_per_atom": 0, "magnetic_order": "none"}, "notes_on_the_results": {"notes": ["The rest of the states lies in shells that aren't named, such as most elements' outer s, or in no orbital, as between the atoms. At the conduction-band bottom it is so large that the named shells are a poor description. Most metals' empty p shells aren't projected on, so their neighbours' counts and shares take in part of that weight."]}, "run_times": {"this_property": ["Our DFT code, r²SCAN single point with density of states, 2 runs (28 atoms, 4×4×4 k-mesh, 576-point k-mesh for the density of states): 78 s each on 16 vCPUs (AMD EPYC).", "Of these, the runs added for the analysis of the shells (methods run: r²SCAN) used 21 vCPU-minutes.", "Of these, the runs added for the analysis of the band edges (methods run: r²SCAN) used 21 vCPU-minutes.", "A calculation may also rest on runs that weren't added for it."]}}